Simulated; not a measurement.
{"formula": "V5NiPd4", "space_group": "P4/mmm", "property": "relaxed structure and formation energy", "method": {"name": "r²SCAN", "program": "dft", "known_error": "On magnetic metals in our tests, it missed measured formation enthalpies by 0.08 eV per atom and volumes by 2% on average. Its competing phases and elements may have used any of our builds. Put on one zero, their energies agreed within 0.13 meV per atom in nine of ten, but about one magnetic run in fifty ended in another state."}, "notes": ["A learned potential took the relaxation's first steps, and DFT finished it. No distortion of lower symmetry was looked for, except any that an order of spins or orbitals brings, so the crystal may be unstable against one.", "The hull is built from a list of measured and predicted phases of these elements, in the same method. Most of those were relaxed by a learned potential and then loosely by DFT, which in a few left the potential's cell as it was.", "In our tests the cohesive energies of 22 transition metals missed by 0.4 eV per atom on average, and a compound carries its elements' errors in proportion.", "The states at the Fermi level are averaged over about 0.1 eV.", "A label such as V1 counts that element's sites, in the structure's order.", "The formation energy is relative to bcc V, ferromagnetic fcc Ni and fcc Pd (ferromagnetic in r²SCAN, unlike the real metal; the moments lower that metal by about 10 meV per Pd atom).", "Our list of phases has no other structure of this formula, so none was compared.", "r²SCAN can give a metal moments that are too large, or that the real one lacks, and can choose the wrong order."], "values": {"formation_energy_eV_per_atom": -0.2, "energy_above_hull_meV_per_atom": 56, "cohesive_energy_eV_per_atom": 4.64, "band_gap_eV": 0.0, "states_at_fermi_level_per_eV_per_atom": 0.91, "unenhanced_sommerfeld_coefficient_mJ_per_K2_per_mol_of_atoms": 2.14, "density_g_per_cm3": 8.92, "volume_Å3_per_atom": 13.75, "magnetic_order": "antiferromagnetic", "kind_of_order_is_decided_in_this_method": true, "net_moment_μB_per_formula_unit": 0.0, "dimensions_of_bonding": 3, "is_polar": false, "nearest_neighbours_Å": {"V–Ni": 2.55, "Pd–Pd": 2.69, "V–V": 2.69}, "neighbours": {"V1": "4 V at 2.69 Å and 8 Pd at 2.73 Å [cuboctahedron]", "V2": "4 V at 2.69 Å and 8 Pd (4 at 2.71 and 4 at 2.72 Å) [cuboctahedron]", "V3": "4 Ni at 2.55 Å, 4 V at 2.69 Å and 4 Pd at 2.74 Å [cuboctahedron]", "Ni": "8 V at 2.55 Å and 4 Ni at 2.69 Å [cuboctahedron]", "Pd1": "4 Pd at 2.69 Å and 8 V (4 at 2.72 and 4 at 2.73 Å) [cuboctahedron]", "Pd2": "4 Pd at 2.69 Å and 8 V (4 at 2.71 and 4 at 2.74 Å) [cuboctahedron]"}, "shortest_distances_of_other_pairs_Å": {"Ni–Pd": 3.68}, "lowest_mixture_of_other_formulas": [{"formula": "VPd2", "space_group": "Immm", "share_of_atoms": 0.6, "formation_energy_eV_per_atom": -0.314, "structure_is_from": "the Materials Project"}, {"formula": "V3Ni", "space_group": "Pm-3n", "share_of_atoms": 0.4, "formation_energy_eV_per_atom": -0.17, "structure_is_from": "the Materials Project"}], "energy_above_that_mixture_meV_per_atom": 56}, "structure": {"cell": {"a": 2.688, "c": 19.038}, "sites": [["V", "1a", 0, 0, 0], ["V", "2g", 0, 0, 0.2051], ["V", "2g", 0, 0, 0.4105], ["Ni", "1d", 0.5, 0.5, 0.5], ["Pd", "2h", 0.5, 0.5, 0.1026], ["Pd", "2h", 0.5, 0.5, 0.3068]], "relaxed_in": "r²SCAN", "before_relaxation": {"source": "a calculated one from the Alexandria database", "space_group": "P4/mmm", "cell": {"a": 2.672, "c": 19.336}, "sites": [["V", "1a", 0, 0, 0], ["V", "2g", 0, 0, 0.2044], ["V", "2g", 0, 0, 0.4092], ["Ni", "1d", 0.5, 0.5, 0.5], ["Pd", "2h", 0.5, 0.5, 0.1021], ["Pd", "2h", 0.5, 0.5, 0.3058]]}}, "run_times": {"relaxation_and_ground_state": ["The learned potential PET-OMat, first guess at the structure, which DFT may not use (10 atoms): 8 s on 4 vCPUs (Intel Xeon).", "r²SCAN single point, 33 runs: from 12 s (10 atoms, 242 k-points, light settings) to 75 s (10 atoms, 242 k-points, spin-polarised, light settings) on 4 vCPUs (Intel Xeon), summing to 17 min.", "r²SCAN single point, 14 runs (20 atoms, spin-polarised): from 10 s (128 k-points, light settings) to 1.8 min (392 k-points) on 16 vCPUs, summing to 8.4 min.", "r²SCAN relaxation, 11 runs (spin-polarised): from 20 s (10 atoms, 288 k-points, 6 steps) to 2.0 min (20 atoms, 168 k-points, 6 steps) on 16 vCPUs, summing to 9.8 min.", "r²SCAN single point with band energies (20 atoms, 392 k-points, bands at 111 k-points, spin-polarised): 46 s on 16 vCPUs (AMD EPYC).", "Together these used 6.2 vCPU-hours."]}}